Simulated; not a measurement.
{"material": "amorphous Si₀.₇Sr₀.₃O₁.₂₄N₀.₃₁ on GaN", "family": "amorphous insulators on GaN and silicon carbide", "design": {"channel": "GaN", "host": "Si", "guest": "Sr", "share": 0.3, "nitrogen": 0.2}, "what": "one cell of amorphous Si₀.₇Sr₀.₃O₁.₂₄N₀.₃₁", "formula": "Sr14N14O57Si32", "method": "Quenched from the melt with the learned potential PET-MAD, which also gave the vibrations, and relaxed with its cell in r²SCAN (our DFT code). The gap with vibrations is from one snapshot, so its difference from the gap at rest is noisy. A gap is at Γ. It passes over one filled level for every 20 anions, and up to as many empty ones that are spread over fewer than ten atoms. The optical permittivity is from r²SCAN in VASP.", "check_against_measurements": {"summary": "Barriers for holes were compared with 18 photoemission values from three groups, mostly of simple oxides on GaN. A change of insulator within one group's values was 0.63 eV off, against 1.03 eV for predicting no change, but among the metal oxides alone it was hardly better than predicting no change. Barriers for electrons failed the same check (1.6 eV off, no better than no change), and oxynitrides, the interface's own dipole and the other properties are unchecked.", "properties": {"barrier for holes": {"bar": "missed, with an error in a change of 0.63 eV, where 0.5 was allowed and predicting no change gives 1.03", "least_change_taken_as_resolved": "0.65 eV"}}, "failed": {"barrier for electrons": "an error in a change of 1.63 eV, against a bar of 0.50 and 1.60 for predicting no change"}}, "known_limit": "Against 12 measured cases on GaN and SiC, ten of this method's conduction edges were within about 0.8 eV, as often high as low. MgO's was about 3 eV too low, and that of an oxide of Al and Ti 1.5 eV too high. So a change in the barrier for electrons between insulators was no better than predicting none.", "caveats": ["By our own rule, a cell is partly crystallised if its cations' strongest Bragg peak is over half a perfect crystal's. Glassy ones have 0.15 to 0.4 of it, and some lie between.", "The hybrid's gaps of these glasses can miss those of real films by about 2 eV either way. Silica's is 9.9 eV against a measured 8.9 (Afanas'ev and Stesmans, 2000), and MgO's barriers on GaN are 2.3 eV for holes and 0.1 for electrons, against a measured 1.2 and 2.8 (Supardan and colleagues, 2019)."], "quench_ps": 14.1, "partly_crystallised": false, "density_g_cm3": 3.12, "optical_permittivity_zz": 2.657, "gap_ev": {"r2scan": 4.151, "hse06": 5.053, "dielectric_dependent_pbe0": 6.898, "dielectric_dependent_pbe0_with_vibrations": 6.663}, "cations": {"Si": {"anions_around": 4.0, "median_bond_angstrom": 1.665}, "Sr": {"anions_around": 6.429, "median_bond_angstrom": 2.646}}, "largest_force_left_ev_angstrom": 0.056, "structure_from_learned_potential": {"lattice_angstrom": [[12.07, 0.0, 0.0], [0.0, 12.07, 0.0], [0.0, 0.0, 12.07]], "sites_fractional": [["O", 0.2852, 0.8016, 0.5265], ["Si", 0.2146, 0.94, 0.8735], ["O", 0.5325, 0.6354, 0.0691], ["O", 0.0291, 0.2034, 0.9013], ["Si", 0.4739, 0.8879, 0.1589], ["O", 0.3314, 0.9991, 0.876], ["Si", 0.5331, 0.5196, 0.9997], ["O", 0.2114, 0.91, 0.3306], ["O", 0.5857, 0.6146, 0.2699], ["Si", 0.0554, 0.9976, 0.0633], ["O", 0.4465, 0.5169, 0.897], ["O", 0.6777, 0.4931, 0.4363], ["N", 0.7959, 0.5192, 0.7354], ["Sr", 0.0035, 0.2408, 0.5295], ["O", 0.4708, 0.578, 0.455], ["O", 0.9489, 0.3853, 0.0054], ["O", 0.0443, 0.163, 0.3504], ["O", 0.9991, 0.7119, 0.9937], ["Si", 0.9379, 0.298, 0.8988], ["Si", 0.9014, 0.3835, 0.1293], ["O", 0.4974, 0.2388, 0.8269], ["O", 0.6656, 0.8063, 0.6026], ["O", 0.8352, 0.1112, 0.4565], ["O", 0.3728, 0.5758, 0.2059], ["N", 0.3074, 0.3352, 0.7153], ["Si", 0.4462, 0.3045, 0.7236], ["Sr", 0.4751, 0.7353, 0.5713], ["O", 0.6019, 0.6147, 0.773], ["Si", 0.4843, 0.3508, 0.2041], ["Si", 0.2498, 0.3298, 0.1362], ["O", 0.8615, 0.9856, 0.2702], ["Si", 0.2461, 0.5688, 0.1529], ["O", 0.212, 0.5853, 0.5318], ["Si", 0.6099, 0.9859, 0.0615], ["Si", 0.0387, 0.2018, 0.2252], ["O", 0.1072, 0.8762, 0.1039], ["N", 0.561, 0.2389, 0.1966], ["Si", 0.5558, 0.123, 0.2699], ["O", 0.2296, 0.1331, 0.6739], ["Sr", 0.3123, 0.4551, 0.4218], ["O", 0.52, 0.4173, 0.3169], ["N", 0.9583, 0.8001, 0.7829], ["O", 0.1778, 0.9986, 0.5214], ["Sr", 0.849, 0.72, 0.6028], ["N", 0.7955, 0.6716, 0.9086], ["Sr", 0.2072, 0.5228, 0.739], ["O", 0.9922, 0.4951, 0.6175], ["Si", 0.1845, 0.7093, 0.5565], ["N", 0.439, 0.2114, 0.6042], ["Si", 0.6582, 0.9316, 0.5619], ["Si", 0.123, 0.7631, 0.0229], ["O", 0.7452, 0.0146, 0.6355], ["O", 0.1778, 0.5312, 0.27], ["O", 0.5203, 0.4212, 0.7096], ["N", 0.1324, 0.3146, 0.2193], ["Si", 0.0965, 0.8096, 0.7732], ["Si", 0.4791, 0.6583, 0.1956], ["O", 0.8749, 0.7927, 0.1815], ["O", 0.4815, 0.1253, 0.3884], ["O", 0.2444, 0.454, 0.0792], ["O", 0.0877, 0.1003, 0.1494], ["O", 0.645, 0.1852, 0.529], ["Si", 0.2948, 0.2371, 0.6128], ["Sr", 0.9044, 0.0544, 0.8331], ["O", 0.0596, 0.4317, 0.4105], ["N", 0.5321, 0.9919, 0.5734], ["O", 0.3508, 0.3381, 0.2312], ["Sr", 0.2423, 0.1163, 0.3416], ["O", 0.0968, 0.787, 0.4803], ["O", 0.9734, 0.4728, 0.2068], ["Si", 0.7787, 0.0277, 0.3638], ["Si", 0.487, 0.543, 0.7682], ["Si", 0.0824, 0.4351, 0.2774], ["N", 0.1894, 0.6793, 0.1063], ["N", 0.1578, 0.9339, 0.7407], ["O", 0.6561, 0.5005, 0.9426], ["O", 0.8159, 0.2469, 0.8941], ["O", 0.5089, 0.4184, 0.0858], ["O", 0.8247, 0.2252, 0.6446], ["Si", 0.1377, 0.0354, 0.6479], ["Si", 0.5196, 0.1225, 0.5245], ["Si", 0.5675, 0.5315, 0.3782], ["Sr", 0.77, 0.6375, 0.1135], ["O", 0.0158, 0.0817, 0.6504], ["N", 0.523, 0.0152, 0.1828], ["O", 0.7753, 0.4181, 0.1453], ["Sr", 0.6438, 0.2702, 0.9828], ["O", 0.7171, 0.9271, 0.114], ["N", 0.1762, 0.8033, 0.897], ["O", 0.2784, 0.2317, 0.0585], ["O", 0.9738, 0.3739, 0.7893], ["O", 0.1307, 0.0181, 0.9503], ["O", 0.9191, 0.2597, 0.1895], ["O", 0.6246, 0.0691, 0.9628], ["Si", 0.9293, 0.6977, 0.8773], ["Si", 0.9316, 0.492, 0.7426], ["Si", 0.7668, 0.1342, 0.574], ["Sr", 0.2247, 0.1975, 0.8814], ["N", 0.4451, 0.7852, 0.235], ["O", 0.1474, 0.716, 0.6854], ["O", 0.9957, 0.5851, 0.8184], ["O", 0.2389, 0.2638, 0.4954], ["N", 0.9203, 0.9841, 0.045], ["O", 0.928, 0.614, 0.4445], ["O", 0.5217, 0.8822, 0.0319], ["Si", 0.9532, 0.4908, 0.482], ["Si", 0.7205, 0.5796, 0.8384], ["O", 0.8667, 0.3894, 0.4737], ["O", 0.7165, 0.9326, 0.4358], ["Si", 0.8501, 0.9196, 0.1459], ["Sr", 0.5035, 0.0405, 0.7987], ["Si", 0.197, 0.8829, 0.4558], ["Sr", 0.7374, 0.3245, 0.3236], ["Sr", 0.7057, 0.389, 0.6074], ["Sr", 0.0515, 0.7501, 0.2715], ["O", 0.3919, 0.6063, 0.7051], ["O", 0.6861, 0.1076, 0.3072]]}, "structure_after_r2scan": {"lattice_angstrom": [[12.173, -0.119, 0.265], [-0.119, 12.321, 0.099], [0.265, 0.099, 11.483]], "sites_fractional": [["O", 0.315, 0.8127, 0.5188], ["Si", 0.2017, 0.953, 0.854], ["O", 0.5425, 0.633, 0.0912], ["O", 0.9761, 0.1886, 0.8743], ["Si", 0.4437, 0.8798, 0.2347], ["O", 0.303, 0.0295, 0.8739], ["Si", 0.5419, 0.5219, 0.0147], ["O", 0.3223, 0.9244, 0.3018], ["O", 0.5868, 0.5805, 0.2914], ["Si", 0.0315, 0.9969, 0.0489], ["O", 0.4577, 0.5266, 0.911], ["O", 0.6643, 0.4595, 0.4697], ["N", 0.8126, 0.5301, 0.7366], ["Sr", 0.0155, 0.2396, 0.5234], ["O", 0.4604, 0.5434, 0.476], ["O", 0.9347, 0.3622, 0.0027], ["O", 0.08, 0.1639, 0.3362], ["O", 0.011, 0.7176, 0.0026], ["Si", 0.9082, 0.2969, 0.88], ["Si", 0.8901, 0.3727, 0.1345], ["O", 0.4999, 0.2458, 0.8432], ["O", 0.6639, 0.8087, 0.598], ["O", 0.832, 0.1159, 0.4415], ["O", 0.3684, 0.5832, 0.2193], ["N", 0.3037, 0.3358, 0.724], ["Si", 0.442, 0.3087, 0.7398], ["Sr", 0.4907, 0.7232, 0.5391], ["O", 0.6186, 0.6117, 0.7727], ["Si", 0.4729, 0.3393, 0.2101], ["Si", 0.2502, 0.355, 0.1126], ["O", 0.8357, 0.9834, 0.2547], ["Si", 0.2521, 0.5893, 0.1479], ["O", 0.2305, 0.6017, 0.5124], ["Si", 0.5807, 0.9555, 0.0934], ["Si", 0.0462, 0.2075, 0.2125], ["O", 0.1017, 0.8912, 0.099], ["N", 0.5062, 0.2127, 0.1925], ["Si", 0.5486, 0.1172, 0.2816], ["O", 0.2132, 0.1427, 0.6541], ["Sr", 0.3004, 0.4588, 0.4077], ["O", 0.5129, 0.3861, 0.3335], ["N", 0.9656, 0.7974, 0.7767], ["O", 0.2175, 0.0037, 0.4817], ["Sr", 0.8343, 0.7119, 0.6093], ["N", 0.8064, 0.6731, 0.9186], ["Sr", 0.223, 0.5378, 0.732], ["O", 0.0135, 0.5123, 0.6155], ["Si", 0.2073, 0.7239, 0.5295], ["N", 0.4404, 0.2132, 0.6224], ["Si", 0.6524, 0.9353, 0.5718], ["Si", 0.1317, 0.7788, 0.0209], ["O", 0.7551, 0.0049, 0.6359], ["O", 0.1616, 0.5429, 0.254], ["O", 0.518, 0.4242, 0.7199], ["N", 0.1257, 0.3301, 0.1893], ["Si", 0.1019, 0.8138, 0.7547], ["Si", 0.4882, 0.6499, 0.2277], ["O", 0.8587, 0.7843, 0.1896], ["O", 0.4871, 0.1278, 0.413], ["O", 0.2547, 0.4817, 0.0636], ["O", 0.065, 0.1126, 0.1157], ["O", 0.6542, 0.1827, 0.5502], ["Si", 0.3011, 0.2441, 0.6127], ["Sr", 0.9091, 0.0188, 0.8023], ["O", 0.0582, 0.4296, 0.4018], ["N", 0.5346, 0.9986, 0.6068], ["O", 0.3374, 0.351, 0.2225], ["Sr", 0.2824, 0.152, 0.3201], ["O", 0.1504, 0.8001, 0.4231], ["O", 0.9603, 0.4736, 0.1984], ["Si", 0.7624, 0.04, 0.3512], ["Si", 0.4984, 0.548, 0.773], ["Si", 0.0742, 0.4407, 0.2595], ["N", 0.2072, 0.7059, 0.1069], ["N", 0.1633, 0.9362, 0.7118], ["O", 0.6659, 0.508, 0.9561], ["O", 0.7785, 0.2922, 0.8657], ["O", 0.5173, 0.4149, 0.0974], ["O", 0.8458, 0.2028, 0.6492], ["Si", 0.1483, 0.0326, 0.6094], ["Si", 0.5252, 0.1248, 0.5502], ["Si", 0.5601, 0.4944, 0.4029], ["Sr", 0.7573, 0.6271, 0.1315], ["O", 0.023, 0.0558, 0.5951], ["N", 0.5316, 0.9909, 0.2341], ["O", 0.7643, 0.397, 0.1607], ["Sr", 0.6284, 0.2492, 0.0001], ["O", 0.6941, 0.8884, 0.1071], ["N", 0.1788, 0.8161, 0.8826], ["O", 0.2794, 0.2651, 0.0245], ["O", 0.9748, 0.3784, 0.7814], ["O", 0.0954, 0.0163, 0.9184], ["O", 0.9212, 0.2612, 0.2114], ["O", 0.5948, 0.0465, 0.9935], ["Si", 0.94, 0.6997, 0.8841], ["Si", 0.9459, 0.5022, 0.7449], ["Si", 0.7755, 0.1256, 0.5753], ["Sr", 0.178, 0.2046, 0.8744], ["N", 0.4729, 0.7639, 0.2987], ["O", 0.1481, 0.7264, 0.6579], ["O", 0.0086, 0.5873, 0.8292], ["O", 0.2601, 0.276, 0.4853], ["N", 0.901, 0.9661, 0.0313], ["O", 0.9327, 0.6112, 0.4354], ["O", 0.4686, 0.8731, 0.089], ["Si", 0.9603, 0.493, 0.4856], ["Si", 0.7324, 0.5832, 0.8463], ["O", 0.8738, 0.3931, 0.4991], ["O", 0.6901, 0.9553, 0.4321], ["Si", 0.8257, 0.9024, 0.1382], ["Sr", 0.4864, 0.0463, 0.8234], ["Si", 0.256, 0.8912, 0.4229], ["Sr", 0.7458, 0.318, 0.3581], ["Sr", 0.7203, 0.3649, 0.6636], ["Sr", 0.0264, 0.7227, 0.264], ["O", 0.4076, 0.615, 0.7109], ["O", 0.6836, 0.1324, 0.2947]]}, "run_times": ["r²SCAN and HSE06 on the channel's crystal in our DFT code (4 atoms): 11 s on 16 vCPUs (Intel Xeon).", "melt, quench and vibrations of the glass with PET-MAD, 6 runs (117 atoms): 1,943 to 2,346 s each on 4 vCPUs (AMD EPYC).", "r²SCAN relaxation of the glass in our DFT code, 6 runs (117 atoms): 270 to 652 s each on 16 vCPUs (AMD EPYC, Intel Xeon).", "levels of the glass in our DFT code, once with HSE06 and twice with dielectric-dependent PBE0, 6 runs (117 atoms): 281 to 407 s each on 16 vCPUs (Intel Xeon).", "melt and quench of the insulator on the channel with PET-MAD, 10 runs (296 atoms): 750 to 1,705 s each on 16 vCPUs (AMD EPYC, Intel Xeon).", "r²SCAN relaxation of the stack in our DFT code, 10 runs (386 atoms): 484 to 1,129 s each on 16 vCPUs (Intel Xeon)."]}